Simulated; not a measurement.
{"material": "AlN with In on 16.7% of the cation sites, stress-free", "series": ["AlN with 8 X on cation sites, in a cell of 48 formula units, stress-free: the element X changes", "AlN with n In on cation sites, in a cell of 48 formula units, stress-free: the number n changes", "Wurtzites with 8 In on cation sites, in a cell of 48 formula units, stress-free: the host changes", "AlN with 8 In on cation sites, in a cell of 48 formula units, stress-free: the dopants' arrangement changes"], "method": "Plane-wave PAW DFT in our DFT code, with static nuclei, in a neutral periodic cell of 48 formula units, Al40In8N48. Structures were searched with the learned potential PET-MAD, which also proposed the steps, and relaxed on r²SCAN+rVV10's forces at the k-point (¼, ¼, ¼). Values in r²SCAN, PBEsol and LDA are each relaxed again in that functional, on its own lattice, and HSE06's are single points on the r²SCAN+rVV10 structures. Energies, gaps and charges are taken on four k-points that include Γ, after a search for lower electronic states, which also tries spin in the main method, and in the others if the gap is narrow. A gap is between the last filled and the first empty level there, a defect's included. The smooth cutoff is centred at 570 eV, or 510 eV in HSE06. The cell's size and c/a are free, and it keeps its hexagonal shape. The cations are in one fixed quasi-random arrangement. Coordinations are Hoppe's effective ones, with their weighted bond lengths. The dopants' and vacancies' sites aren't searched again in the reversed state, so it can differ in energy. Uniform reversal is a climbing elastic band on which the columns of atoms along c are held in step. The atoms are otherwise free. A barrier is its top over the starting state. That top wasn't tested for a second unstable direction, so a lower way may lie beside it. The polarisation is half the charge that a reversal moves along c, by Berry phases. Those phases, and the images' and the reversed state's energies, are at (¼, ¼, ¼). The steepest slope is the field along c at which the band's own path would run downhill throughout. Nothing is relaxed in a field, so it only estimates the intrinsic coercive field. Real films switch by nuclei and moving walls, at lower fields. The free path holds no atoms, and its barrier depends on the cell's size. It was searched with PET-MAD, on which its way between the saddles rests. The other methods have only the saddle that is highest in the main one.", "known_errors": ["The checks against measurements give mean differences, for r²SCAN+rVV10 unless another method is named. Our marks were set beforehand. A value's is in brackets, and changes between compositions or stresses have to be within 50% of their size, with 80% going the right way.", "The polarisation, against the remanent one of AlScN, AlBN, AlYN, AlGdN, GaScN and ZnMgO films: 7% off on 15 values (mark 10%); the changes are 37% off; 6 of 6 go the right way. This met our marks.", "The steepest slope of a uniform reversal's energy against its polarisation, in stress-free cells, against alloy films' coercive fields: 4.0 times as large on 9 values (mark 50%). This missed our marks. In clamped AlScN it's 6 times. Films switch by nuclei and moving walls.", "That slope's relative changes, against those of coercive fields: the changes are 39% off; 12 of 14 go the right way. This met our marks.", "Barriers have no measured values. Other dopants weren't checked, nor the effects of vacancies.", "VASP's r²SCAN+rVV10 differs by 1% on 6 barriers (of 228 meV per formula unit on average).", "In undoped crystals, on 24 barriers (of 409 meV per formula unit on average), the differences from the RPA are 3% for r²SCAN+rVV10, 4% for r²SCAN, 8% for PBEsol, 4% for LDA and 2% for HSE06.", "The free path is searched twice, the second time harder, and the lower sound one is kept. ", "Our DFT code warns that the Berry phases' mesh is coarse, but 2×2×4 k-points changed 7 polarisations by 0.2% at most.", "Another quasi-random arrangement of the dopants changed 12 uniform barriers by 4% on average, and 19 meV per formula unit at most."], "starting_state": {"r²SCAN+rVV10": {"a_A": 3.172, "c_A": 5.101, "c_over_a": 1.608, "mean_u": 0.3806, "least_and_most_buckling_of_a_column_A": [0.4, 0.69], "volume_per_cation_site_A3": 22.22, "by_element": {"Al": {"coordination": 4.0, "bond_A": 1.9, "bader_charge_e": 2.5}, "In": {"coordination": 4.0, "bond_A": 2.115, "bader_charge_e": 1.55}, "N": {"coordination": 3.8, "bond_A": 1.918, "bader_charge_e": -2.34}}}, "gap_eV": {"r²SCAN+rVV10": 3.42, "HSE06": 4.2}}, "uniform_reversal": {"by the layered hexagonal structure": {"motion": "Each buckled layer flattens, and buckles the other way.", "barrier_meV_per_formula_unit": {"r²SCAN+rVV10": 312.3, "r²SCAN": 321.8, "PBEsol": 279.3, "LDA": 283.1, "HSE06": 312.6}, "polarisation_uC_per_cm2": {"r²SCAN+rVV10": 130.4, "r²SCAN": 130.1, "PBEsol": 129.9, "LDA": 132.1}, "steepest_slope_as_a_field_there_and_back_MV_per_cm": {"r²SCAN+rVV10": [36.1, 36.0], "r²SCAN": [36.7, 36.6], "PBEsol": [32.3, 32.2], "LDA": [33.2, 33.3]}, "reversed_state's_energy_meV_per_formula_unit": {"r²SCAN+rVV10": 0.3, "r²SCAN": 0.3, "PBEsol": 0.2, "LDA": 0.2}, "r²SCAN+rVV10": {"anions'_mean_travel_against_the_cations_A": 1.218, "effective_charge_of_an_anion_over_that_travel_e": -2.97, "images": {"charge_switched_uC_per_cm2": [0.0, 7.7, 18.2, 33.3, 55.9, 87.9, 130.6, 173.1, 204.8, 227.3, 242.7, 253.2, 260.9], "energy_meV_per_formula_unit": [0.0, 19.9, 70.8, 143.8, 227.5, 292.4, 312.6, 292.2, 227.8, 144.7, 71.0, 20.2, 0.3], "largest_force_left_eV_per_A": 0.02}}, "top": {"r²SCAN+rVV10": {"a_A": 3.356, "c_A": 4.328, "c_over_a": 1.29, "mean_u": 0.5001, "least_and_most_buckling_of_a_column_A": [0.0, 0.0], "volume_per_cation_site_A3": 21.1, "by_element": {"Al": {"coordination": 4.4, "bond_A": 1.952, "bader_charge_e": 2.52}, "In": {"coordination": 4.8, "bond_A": 2.144, "bader_charge_e": 1.66}, "N": {"coordination": 4.3, "bond_A": 1.973, "bader_charge_e": -2.37}}}, "gap_eV": {"r²SCAN+rVV10": 2.72, "HSE06": 3.48}}}}, "lowest_free_path_found": {"search": "PET-MAD relaxed 10 paths, towards 1 reversed state. The one that was kept, by its r²SCAN+rVV10 top, began as the route by the layered hexagonal structure, taken as a moving front. It has 21 high summits in PET-MAD, of which r²SCAN+rVV10 refined 1.", "barrier_meV_per_formula_unit": {"r²SCAN+rVV10": 93.6, "r²SCAN": 89.9, "PBEsol": 90.7, "LDA": 95.0, "HSE06": 90.3}, "r²SCAN+rVV10": {"barrier_eV_per_cell": 4.49, "barrier_over_the_lowest_uniform_one": 0.3, "columns_at_the_top": {"under a fifth of the way": 15, "on their way": 2, "over four fifths of the way": 7}}, "top": {"r²SCAN+rVV10": {"a_A": 3.185, "c_A": 5.152, "c_over_a": 1.617, "mean_u": 0.4609, "least_and_most_buckling_of_a_column_A": [-0.71, 0.7], "volume_per_cation_site_A3": 22.64, "by_element": {"Al": {"coordination": 3.9, "bond_A": 1.895, "bader_charge_e": 2.5}, "In": {"coordination": 3.9, "bond_A": 2.113, "bader_charge_e": 1.56}, "N": {"coordination": 3.7, "bond_A": 1.912, "bader_charge_e": -2.34}}}, "gap_eV": {"r²SCAN+rVV10": 3.15, "HSE06": 3.91}}}, "changes": {"from": "AlN, stress-free", "the barrier to uniform reversal by the layered hexagonal structure, in meV per formula unit": {"r²SCAN+rVV10": 86.1, "r²SCAN": 87.0, "PBEsol": 84.8, "LDA": 89.0, "HSE06": 89.0, "methods_agree_on_the_sign": "yes"}, "the barrier on the lowest free path found, in meV per formula unit": {"r²SCAN+rVV10": -1.4, "r²SCAN": -1.5, "PBEsol": -1.8, "LDA": -1.0, "HSE06": -1.7, "methods_agree_on_the_sign": "too close to tell"}, "the polarisation that reverses by the layered hexagonal structure, in μC/cm²": {"r²SCAN+rVV10": -4.6, "r²SCAN": -4.6, "PBEsol": -3.9, "LDA": -3.9, "methods_agree_on_the_sign": "yes"}}, "r²SCAN+rVV10_structure_at_the_top_by_the_layered_hexagonal_structure": {"cell_A": [[10.067, 0.0, 0.0], [0.0, 11.624, 0.0], [0.0, 0.0, 8.656]], "fractional_positions": {"Al": "0.0004 0.0019 0.9687; 0.1622 0.2471 0.9697; 0.9998 0.1633 0.2194; 0.1617 0.4099 0.2128; 0.9964 0.0022 0.4719; 0.1605 0.2483 0.4705; 0.9988 0.1655 0.7210; 0.1568 0.4088 0.7275; 0.0019 0.5019 0.9632; 0.1584 0.7551 0.9692; 0.0019 0.6694 0.2189; 0.1609 0.9213 0.2138; 0.9992 0.5016 0.4775; 0.1562 0.7557 0.4715; 0.9974 0.6670 0.7217; 0.1596 0.9214 0.7266; 0.3289 0.0012 0.9696; 0.5003 0.2463 0.9749; 0.3296 0.1695 0.2128; 0.5011 0.4071 0.2152; 0.5026 0.2445 0.4642; 0.3294 0.1662 0.7268; 0.3292 0.4922 0.9715; 0.5015 0.7533 0.9648; 0.4995 0.9243 0.2198; 0.5067 0.7562 0.4759; 0.5025 0.9215 0.7207; 0.8355 0.2504 0.9636; 0.6691 0.1651 0.2258; 0.6726 0.0001 0.4714; 0.8354 0.2479 0.4768; 0.6697 0.1647 0.7143; 0.8378 0.4168 0.7207; 0.6687 0.5000 0.9649; 0.8390 0.7496 0.9637; 0.8399 0.9181 0.2257; 0.6720 0.4999 0.4741; 0.8383 0.7513 0.4771; 0.6732 0.6705 0.7206; 0.8381 0.9164 0.7152", "In": "0.3299 0.0027 0.4704; 0.5051 0.4079 0.7217; 0.3290 0.6667 0.2186; 0.3296 0.4935 0.4693; 0.3296 0.6707 0.7218; 0.6713 0.0007 0.9702; 0.8400 0.4132 0.2197; 0.6713 0.6708 0.2198", "N": "0.9994 0.0033 0.2194; 0.1611 0.2465 0.2151; 0.9997 0.1649 0.4739; 0.1470 0.4068 0.4708; 0.9977 0.0033 0.7212; 0.1635 0.2457 0.7252; 0.9970 0.1658 0.9667; 0.1597 0.4114 0.9698; 0.0159 0.5098 0.2183; 0.1506 0.7613 0.2151; 0.0005 0.6646 0.4752; 0.1495 0.9143 0.4700; 0.0014 0.5014 0.7226; 0.1477 0.7615 0.7258; 0.9987 0.6649 0.9656; 0.1636 0.9208 0.9705; 0.3304 0.0031 0.2088; 0.5008 0.2418 0.2187; 0.3300 0.1841 0.4673; 0.5175 0.4073 0.4583; 0.3289 0.0007 0.7313; 0.4999 0.2279 0.7203; 0.3310 0.1688 0.9725; 0.5015 0.4127 0.9783; 0.3311 0.4796 0.2073; 0.5005 0.7675 0.2198; 0.3311 0.6839 0.4712; 0.5132 0.9165 0.4748; 0.3174 0.4879 0.7341; 0.5153 0.7594 0.7211; 0.3316 0.6661 0.9701; 0.4872 0.9147 0.9657; 0.6699 0.9999 0.2317; 0.8358 0.2344 0.2242; 0.6691 0.1662 0.4701; 0.8357 0.4165 0.4831; 0.6729 0.0006 0.7098; 0.8340 0.2493 0.7162; 0.6696 0.1812 0.9703; 0.8373 0.4159 0.9574; 0.6560 0.4936 0.2148; 0.8503 0.7581 0.2249; 0.6694 0.6661 0.4827; 0.8364 0.9168 0.4718; 0.6807 0.5069 0.7242; 0.8368 0.7525 0.7161; 0.6701 0.6692 0.9575; 0.8498 0.9089 0.9692"}}, "run_times": ["one route's r²SCAN+rVV10 relaxations and elastic bands in our DFT code, with starts and steps from PET-MAD (96 atoms): 710 s on 4 vCPUs (AMD EPYC).", "a search for paths with PET-MAD, and its r²SCAN+rVV10 saddles in our DFT code (96 atoms): 2,872 s on 8 vCPUs (AMD EPYC).", "a search for paths with PET-MAD, and its r²SCAN+rVV10 saddles in our DFT code (96 atoms): 4,754 s on 16 vCPUs (AMD EPYC).", "r²SCAN+rVV10 single points in our DFT code, with a search for lower electronic states and Bader charges (96 atoms): 234 s on 16 vCPUs (AMD EPYC).", "the phases, bands and saddle relaxed again in r²SCAN, in our DFT code, with steps from PET-MAD (96 atoms): 409 s on 8 vCPUs (AMD EPYC).", "r²SCAN single points in our DFT code, with a search for lower electronic states (96 atoms): 67 s on 16 vCPUs (AMD EPYC).", "the phases, bands and saddle relaxed again in PBEsol, in our DFT code, with steps from PET-MAD (96 atoms): 298 s on 8 vCPUs (AMD EPYC).", "PBEsol single points in our DFT code, with a search for lower electronic states (96 atoms): 48 s on 16 vCPUs (AMD EPYC).", "the phases, bands and saddle relaxed again in LDA, in our DFT code, with steps from PET-MAD (96 atoms): 354 s on 8 vCPUs (AMD EPYC).", "LDA single points in our DFT code, with a search for lower electronic states (96 atoms): 38 s on 16 vCPUs (AMD EPYC).", "HSE06 single points in our DFT code, with a search for lower electronic states (96 atoms): 28 s on one H200.", "r²SCAN+rVV10 single points in our DFT code, with a search for lower electronic states and Berry phases (96 atoms): 99 s on 8 vCPUs (AMD EPYC).", "r²SCAN single points in our DFT code, with a search for lower electronic states and Berry phases (96 atoms): 212 s on 16 vCPUs (Intel Xeon).", "PBEsol single points in our DFT code, with a search for lower electronic states and Berry phases (96 atoms): 56 s on 16 vCPUs (AMD EPYC).", "LDA single points in our DFT code, with a search for lower electronic states and Berry phases (96 atoms): 48 s on 16 vCPUs (AMD EPYC)."]}